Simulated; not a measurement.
{"formula": "HgCr2(P2O7)2", "space_group": "P-1", "property": "altermagnetism and spin splitting", "method": {"name": "r²SCAN+U (U = 1 eV on Cr)", "program": "dft", "known_error": "Its classing of a given order agreed with a second analysis for all 137 antiferromagnets in our tests, so it is as sure as the calculated order and structure."}, "notes": ["The values leave out spin–orbit coupling.", "The remaining notes are on the crystal's structure and ground state.", "In our tests on oxides, the gap in r²SCAN with a U missed measured ones by 0.5 eV on average, and was about as often too wide as too narrow.", "r²SCAN+U can choose the wrong magnetic order, or give one to a crystal that really has none."], "structure": {"cell": {"a": 4.818, "b": 6.854, "c": 7.948, "alpha": 91.81, "beta": 93.12, "gamma": 105.8}, "sites": [["Hg", "1a", 0, 0, 0], ["Cr", "1b", 0, 0, 0.5], ["Cr", "1e", 0.5, 0.5, 0], ["P", "2i", 0.0257, 0.6349, 0.755], ["P", "2i", 0.3836, 0.762, 0.3054], ["O", "2i", 0.1201, 0.8185, 0.6544], ["O", "2i", 0.1384, 0.3112, 0.0896], ["O", "2i", 0.1747, 0.894, 0.306], ["O", "2i", 0.2093, 0.5348, 0.3519], ["O", "2i", 0.2693, 0.5507, 0.8104], ["O", "2i", 0.3733, 0.1905, 0.5618], ["O", "2i", 0.466, 0.7458, 0.1221]], "relaxed_in": "r²SCAN+U (U = 1 eV on Cr)", "starting_structure": "a guess, made by putting other elements into another crystal's structure, and relaxing or resizing it with learned potentials"}, "values": {"is_altermagnet": false, "largest_spin_moment_within_a_sphere_μB": 2.41}, "ground_state": {"method": "r²SCAN+U", "program": "dft", "energy_above_hull_meV_per_atom": 0, "magnetic_order": "antiferromagnetic"}, "notes_on_the_results": {"notes": ["In the calculated order, spins are parallel out to 4.82 Å, and opposed in all of the Cr1–Cr2 pairs at 5.19 Å and in none at 5.55 Å. An element's sites are numbered as they come in the structure. The real crystal's pattern can be another.", "It isn't an altermagnet, since a translation takes one spin's atoms to the other's, which makes the two spins' bands the same at every k-point. None of the orders that were searched is one."]}}